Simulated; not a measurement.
{"fragment": "IrF", "formula": "IrF", "covered_by": "CO*, 8 in the cell, or 7.3 a nm²", "face": "Ir(211)", "about": "Part of a network of reactions for the thermal atomic layer deposition of Ir on itself. The slab was cut from the crystal at rev-vdW-DF2's lattice (a = 3.859 Å), and is 8.5 Å thick, with its lowest 50% of atoms held. It has (111) terraces three atoms wide, between (100) steps. In rev-vdW-DF2's tests of this slab with Cl, CO and an adatom, a finer k-mesh than the energies' moved an energy of adsorption by up to 0.008 eV (0.4%), a wider cell (where the site was the same) by 0.009 eV (0.5%), and more held layers by 0.02 eV (1.2%), where the percentages are of those energies' mean size.", "method": "Plane-wave PAW DFT in our DFT code. rev-vdW-DF2 made the structures and vibrations, from starts that learned potentials proposed, and r²SCAN+rVV10, optB88-vdW and RPBE are single points on those structures. optB88-vdW is close kin to rev-vdW-DF2, so their agreement shows little. RPBE has no dispersion, so it binds large fragments too weakly, to the slab and to each other. A star marks what is adsorbed. Energies are electronic, with no zero-point energy unless they say so. PET-MAD ran with D3 dispersion. The slab is Ir72, with its lowest 36 atoms held, in a cell of 1.09 nm² by 25 Å, with a dipole correction. Its k-mesh is 2×2 shifted for structures and 3×3 shifted for energies, which are extrapolated from a Gaussian smearing of 0.2 eV. Each energy had a search for lower electronic states. rev-vdW-DF2's also tested for a magnet, and the other methods have spin only where it found one. In a bond or a structure the slab's atoms are marked (s) and the layer's (l), and z is from the slab's highest atom under the layer alone. Atoms count as bonded within 1.22 times the sum of their covalent radii plus 0.1 Å, and hollows of different stacking aren't told apart. Wavenumbers are with the slab held still, so by the reduced mass the stretch of a bond to one of its atoms is too low, by up to about half where that atom is much the lighter. The layer is held still too, so the stretch of a heavy atom's bond to one of its light atoms can be several times too low. The layer's copies are spectators, and whatever the equation names is added to them. Every structure has that same count, which stay whole on the slab but are arranged anew, and its energy is taken against the layer alone, as its own search arranged it, which needn't be the lowest way. What is added can squeeze the spectators into the rest of a small cell, which can cost more than on a wide face at this coverage. Only a metal atom that is added, bare or in a complex, may bond to spectators, and not if one of its ligands is their like. Any other bond to one counts as another species, and so as another step. Whether such a layer would form, or last at a process's temperature, isn't tested here.", "the_layer_alone_in_rev-vdW-DF2": {"copies_by_their_bonds": {"C to 1 Ir": 8}}, "known_errors": ["Against 9 binding energies of H, O and small molecules on Ru, Rh and Ir, derived from measurements, the mean absolute error was 0.33 eV (29% of the mean size) in rev-vdW-DF2, 0.49 (43%) in r²SCAN+rVV10, 0.33 (29%) in optB88-vdW and 0.29 (25%) in RPBE. In rev-vdW-DF2, all of them were too strong. RPBE's error is mostly that of NH₃ and two alkanes, which it binds too weakly or not at all. In rev-vdW-DF2, 7 differences between them of over 0.2 eV (0.61 on average) were 25% off, and 100% had the right sign. So rev-vdW-DF2 missed our pass mark (0.2 eV and 25%, with differences under 50% off and 85% right in sign). Trends between faces are barely tested. No measured case had a halogen, a precursor or a large ligand, or was on Mo or a compound.", "In all 26 whole reactions that were checked against tabulated enthalpies (of metal halides, carbonyls and RuO₄), all four methods put the way from the gaseous precursor to the film too far uphill, by a mean 1.6 to 1.9 eV a molecule (47% to 57% of the mean size). Their spread doesn't show this error, and how it's shared among the steps is unknown.", "That check is of clean faces. Among spectators only two values were checked, water's binding among O on Ru and CO's barrier to burning among O on Rh (with 0.44 of a layer, against the measured 0.5), and the mean absolute error was 0.18 eV (20% of the mean size) in rev-vdW-DF2, 0.33 (37%) in r²SCAN+rVV10, 0.18 (21%) in optB88-vdW and 0.27 (30%) in RPBE. These are too few for a pass.", "A lower arrangement may exist. A fragment that is no step's reactant has seldom had such a start.", "Of 161 random states and tops on covered faces, a search twice as long from another seed found one lower by over 0.1 eV for 29 (18%), by 1.12 eV at most, and only a higher one for 25. It found one for 1 of the 2 that had none.", "In 14 random cases with no spin in the narrower cells, VASP's r²SCAN+rVV10 gave the saddles' heights over their two ends within 0.008 eV of this program's on average (1.0% of their mean size), and 0.04 eV at worst."], "search": "The learned potential PET-MAD relaxed 68 starts, and then 32 changes to the lowest. Some were set aside, as it broke up (1 start). Another learned potential relaxed the lowest again. DFT relaxed 5 of the proposed structures.", "reaction": "Ir(solid) + HF(g) → IrF* + 0.5 H2(g)", "its_energy_eV": {"covered": {"rev-vdW-DF2": 0.27, "r²SCAN+rVV10": 0.18, "optB88-vdW": 0.14, "RPBE": 0.7, "range": "0.56 eV, 174% of their mean size (0.13 eV without RPBE)", "signs": "agree"}, "clean": {"rev-vdW-DF2": -0.24, "r²SCAN+rVV10": -0.35, "optB88-vdW": -0.31, "RPBE": -0.16}}, "rise_from_the_clean_face_eV": {"rev-vdW-DF2": 0.51, "r²SCAN+rVV10": 0.53, "optB88-vdW": 0.45, "RPBE": 0.86, "range": "0.41 eV, 70% of their mean size (0.08 eV without RPBE)", "signs": "agree"}, "in_rev-vdW-DF2": {"bonded": "Ir to 5 Ir", "bonded_on_the_clean_face": "Ir to 5 Ir", "bonds_to_the_slab_Å": {"Ir1–Ir(s)": [2.57, 2.57, 2.59, 2.59, 2.77]}, "own_bonds_Å": {"Ir1–F2": 1.89}, "bader_charge_e": -0.15, "bader_charges_e": {"Ir1": 0.38, "F2": -0.53}, "work_function_eV": {"the_layer_alone": 6.34, "with_it": 6.5}, "wavenumbers_cm-1": "66 90 105 125 142 598", "to_the_nearest_spectators_Å": ["Ir1–C(l) 3.35", "Ir1–C(l) 3.36", "Ir1–C(l) 4.19"], "structure_Å": "Ir1 0.00 0.00 0.65; F2 0.26 0.32 2.50; Ir(s) 1.18 -0.74 -1.51; Ir(s) -0.96 1.00 -1.51; Ir(s) 1.49 1.82 -0.80; Ir(s) -2.34 -0.79 -0.10; Ir(s) -0.31 -2.45 -0.10; C(l) -0.94 3.18 1.18; C(l) 3.30 -0.28 1.18; C(l) -3.91 0.98 1.78"}, "run_times": ["a search for a fragment's layers with the learned potential PET-MAD (116 atoms): 2,679 s on 16 vCPUs (AMD EPYC).", "anneals by molecular dynamics, and relaxations with a learned potential, and not DFT (88 atoms): 122 s on one shared H100.", "relaxations with a learned potential, and not DFT, 2 runs (88 to 90 atoms): 2 s each on one shared H100.", "rev-vdW-DF2 relaxation of a slab in our DFT code, 10 runs (88 to 90 atoms): 277 to 1,031 s each on 16 vCPUs (AMD EPYC, Intel Xeon).", "rev-vdW-DF2 single point on a slab in our DFT code, with a search for lower electronic states, 3 runs (88 to 90 atoms): 34 to 489 s each on 16 vCPUs (AMD EPYC).", "a search for a fragment's poses with the learned potential PET-MAD (74 atoms): 228 s on 16 vCPUs (Intel Xeon).", "a search for a fragment's poses among spectators with the learned potential PET-MAD (90 atoms): 305 s on 16 vCPUs (AMD EPYC).", "r²SCAN+rVV10 single point on a slab in our DFT code, with a search for lower electronic states, 2 runs (88 to 90 atoms): 171 to 312 s each on 16 vCPUs (AMD EPYC).", "optB88-vdW single point on a slab in our DFT code, with a search for lower electronic states, 2 runs (88 to 90 atoms): 60 to 84 s each on 16 vCPUs (AMD EPYC).", "RPBE single point on a slab in our DFT code, with a search for lower electronic states, 2 runs (88 to 90 atoms): 64 s each on 16 vCPUs (AMD EPYC).", "rev-vdW-DF2 force constants of an adsorbate by finite differences in our DFT code (90 atoms): 275 s on 16 vCPUs (AMD EPYC)."]}